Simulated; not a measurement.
{"material": "amorphous Si₆₉Al₃₁ oxynitride with 40% N", "nominal_atomic_percent": {"Al": 12.22, "N": 24.24, "O": 36.35, "Si": 27.19}, "how_its_cells_were_made": "The learned potential PET-MAD-S 1.6 cooled 6 melts of about 99 atoms (starting temperature 3500 to 4400 K) at 77 to 97 K/ps, with its pressure corrected to DFT's, to 45% of their starting temperature, and then to 300 K in a few ps. VASP, in r²SCAN+rVV10 without spin, then relaxed each glass's atoms and volume at 0 K. Springs kept the hot anions from pairing. So fast a quench leaves more disorder than a real glass has, and the composition may really crystallise or unmix.", "cell": "Number 6 of 6. One cell's values scatter about the glass's.", "atoms_in_the_cell": {"Al": 12, "N": 24, "O": 36, "Si": 27}, "structure": {"method": "A learned potential's quench, last relaxed in r²SCAN+rVV10 by our DFT code.", "cubic_cell_side_angstrom": 10.358, "positions_angstrom": {"Al": [[7.43, 10.34, 8.9], [4.37, 5.87, 6.09], [9.18, 8.68, 2.93], [1.69, 6.28, 7.69], [7.94, 10.19, 1.35], [0.99, 9.1, 8.61], [7.46, 9.02, 5.81], [0.2, 9.85, 5.68], [7.86, 4.63, 0.84], [4.34, 6.73, 1.43], [4.67, 0.12, 4.77], [9.74, 4.24, 8.64]], "N": [[2.15, 4.08, 0.95], [4.32, 2.36, 1.48], [7.4, 8.45, 2.26], [0.68, 6.53, 1.05], [6.17, 6.58, 3.87], [8.74, 5.08, 4.87], [4.54, 5.05, 2.14], [4.53, 1.92, 4.52], [8.6, 5.36, 7.64], [0.72, 5.54, 9.12], [3.41, 9.93, 6.05], [4.58, 9.01, 8.42], [2.14, 2.49, 3.25], [0.53, 6.38, 6.29], [6.06, 9.34, 4.62], [8.26, 7.4, 5.46], [8.4, 6.39, 0.2], [4.35, 8.19, 2.51], [8.8, 10.24, 5.67], [10.28, 4.22, 2.64], [3.26, 6.43, 10.28], [5.89, 6.31, 8.64], [0.37, 1.73, 1.13], [5.66, 1.24, 9.46]], "O": [[4.98, 7.55, 6.59], [6.86, 3.67, 8.51], [2.23, 8.03, 7.88], [8.62, 2.46, 4.11], [1.48, 6.26, 3.63], [1.04, 10.24, 7.19], [2.24, 2.03, 6.18], [3.4, 5.63, 7.73], [6.08, 3.85, 4.2], [7.12, 8.84, 7.65], [2.93, 7.22, 5.64], [5.97, 5.07, 6.42], [8.58, 0.9, 10.13], [6.7, 3.32, 0.75], [7.38, 9.08, 10.2], [9.78, 9.32, 1.33], [10.24, 2.53, 8.63], [0.42, 0.98, 4.62], [7.48, 5.08, 2.51], [9.34, 6.88, 3.07], [8.78, 0.12, 3.06], [5.27, 2.56, 6.82], [3.8, 4.43, 5.32], [9.16, 3.73, 0.0], [6.53, 0.8, 1.65], [0.42, 3.49, 5.17], [0.71, 8.56, 4.63], [4.43, 4.16, 9.8], [3.92, 10.04, 0.45], [3.16, 0.9, 8.46], [7.41, 1.19, 7.63], [10.07, 8.03, 9.05], [3.85, 0.24, 3.07], [5.89, 6.93, 0.7], [1.17, 10.18, 9.88], [1.86, 9.63, 1.97]], "Si": [[6.26, 2.23, 8.04], [6.89, 5.12, 7.75], [1.4, 7.11, 5.01], [5.91, 5.03, 3.12], [9.7, 2.13, 10.11], [7.91, 6.35, 4.1], [2.55, 0.68, 6.98], [9.97, 6.75, 10.03], [0.73, 10.32, 1.04], [7.3, 7.63, 0.71], [5.93, 8.23, 3.33], [1.8, 5.57, 0.18], [9.02, 0.94, 4.41], [3.49, 9.51, 1.92], [3.59, 8.48, 6.9], [3.9, 3.94, 1.02], [9.18, 6.12, 6.2], [0.28, 5.93, 2.58], [4.32, 5.66, 9.14], [5.0, 3.32, 5.34], [4.32, 0.09, 9.3], [1.13, 3.1, 1.95], [9.52, 3.82, 4.17], [1.44, 2.32, 4.8], [5.87, 1.95, 0.78], [3.77, 1.91, 3.04], [5.81, 7.92, 8.03]]}}, "density": {"method": "The volume that VASP's r²SCAN+rVV10 gave after the learned potential's quench.", "known_error": "It was 4% from the measured density (root mean square) in 45 oxide glasses and dense films.", "g_per_cm3": 2.98}, "thermal_conductivity": {"method": "Calculated by the harmonic theory of Allen and Feldman, in r²SCAN+rVV10 without spin, by our plane-wave PAW DFT code. That relaxed the cell's atoms again at its volume, to 0.003 eV/Å, and found its force constants by perturbation theory, at 500 eV and Γ. They were interpolated to 4×4×4 wavevectors, with the long-ranged forces of the Born charges. A mode's diffusivity sums its couplings to the others by the heat flux, and we gave that sum's delta function a Gaussian's standard deviation of 1.7 meV, which is four spacings of the lower half of the modes. The modes have Bose–Einstein statistics, and the structure is frozen at every temperature. Anharmonicity, the long free paths of sound waves, any electrons' heat and a film's interfaces are left out.", "known_error": "It usually reads low, and it failed its check on films. For about 55 bulk oxide glasses at room temperature, it gave a median 0.8 of the measured value, and 0.65 to 1.1 for eight in ten. About a quarter of those were measured as diffusivities, which we multiplied by our own heat capacities. For 19 oxide and nitride films the median was 0.8 too, but that range was 0.5 to 1.6, and it predicted the changes between one laboratory's films no better than assuming none. In–Zn and In–Ga–Zn oxides read 0.45 to 0.75, and no oxide of Hf or Zr could be checked. Other temperatures are nearly unchecked, and the cold values can be much lower still, as Si₃N₄'s was at 100 K.", "cautions": ["Some of these results are doubtful; see the notes after them."], "at_300_k_w_per_m_k": 1.22, "along_x_y_and_z_at_300_k_w_per_m_k": [1.16, 1.36, 1.15], "by_temperature_w_per_m_k": {"100 K": 0.467, "150 K": 0.737, "200 K": 0.946, "250 K": 1.1, "300 K": 1.22, "400 K": 1.39, "500 K": 1.49, "600 K": 1.55}, "notes_on_the_results": {"cautions": ["In this cell, halving or doubling the Gaussian changes the value at 100 K by 12%."]}}, "dielectric_response": {"method": "Perturbation theory in r²SCAN+rVV10 by our DFT code, on a shifted 2×2×2 mesh, with the ions' part from the harmonic modes at Γ. One soft mode can dominate that part in a cell.", "known_error": "These weren't themselves checked against measurements. In 356 oxide cells both constants were a median 2% above those of a method in VASP, whose static constant erred by about 25% against measured oxides. That one was 1.6 to 1.8 times too high for five of nine films with much La or Zr, and only 0.4 to 0.6 of the four highest measured constants, those of Nb₂O₅, SrTa₂O₆, LaLuO₃ and a bismuth borate.", "electronic_dielectric_constant": 3.2, "static_dielectric_constant": 7.82, "mean_born_charges_e": {"Al": 2.83, "N": -2.23, "O": -1.87, "Si": 3.22}}, "run_times": ["r²SCAN+rVV10 relaxation, perturbation theory with a field and Allen–Feldman sums in our DFT code (99 atoms): 353 s on 16 vCPUs (AMD EPYC)."]}